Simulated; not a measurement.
{"formula": "ClO2F", "space_group": "Cc", "property": "refractive index and optical absorption", "method": {"name": "r²SCAN+rVV10 by independent particles, moved to HSE06's gap, without excitons, local fields, phonons or spin–orbit coupling", "program": "dft", "known_error": "In our tests on three crystals of molecules or rare-gas atoms the refractive index was 6 to 9% too high, partly because their relaxed cells are denser than the measured ones."}, "notes": ["Local fields, which are strong in a molecule or a molecular ion, would lower the index most along its bonds, and can halve the birefringence.", "The onsets rest on HSE06's gap, which is too narrow in such crystals, and leave out excitons, which lower a real edge and so take back much of that error, or reverse it. In our two tests, that gap lay 0.3 and 0.4 eV above the measured edge of absorption.", "The remaining notes are on the crystal's structure and ground state.", "In a crystal of molecules, the gap in r²SCAN+rVV10 was typically 35 to 45% narrower than by G₀W₀ in our tests."], "values": {"refractive_index_at_long_wavelengths": 1.64, "electronic_permittivity": 2.7, "refractive_index_at_589_nm": 1.67, "refractive_index_at_589_nm_by_polarisation": {"perpendicular to the ab plane": 1.46, "along a": 1.75, "along b": 1.79}, "birefringence_at_long_wavelengths": 0.308, "birefringence_at_589_nm": 0.33, "abbe_number": 35, "onset_of_direct_absorption_at_1_per_μm_eV": 5.28, "onset_above_band_gap_eV": 0.0, "onset_of_direct_absorption_at_10_per_μm_eV": 5.48, "direct_absorption_at_589_nm_per_μm": 0, "efficiency_of_an_ideal_solar_cell_0.5_μm_thick_by_direct_absorption_percent": 0.0}, "structure": {"cell": {"a": 8.614, "b": 4.956, "c": 6.452, "beta": 117.25}, "sites": [["Cl", "4a", 0, 0.2408, 0], ["O", "4a", 0.0195, 0.0229, 0.5988], ["O", "4a", 0.1526, 0.4058, 0.1058], ["F", "4a", 0.3657, 0.1056, 0.6032]], "relaxed_in": "r²SCAN+rVV10", "starting_structure": "a calculated one from the Alexandria database"}, "ground_state": {"method": "r²SCAN+rVV10", "program": "dft", "energy_above_hull_meV_per_atom": 6, "magnetic_order": "none"}, "notes_on_the_results": {"notes": ["Every transition is moved up by 1.26 eV, which makes the least direct gap 5.28 eV, as in HSE06. That is also its band gap.", "The transition across r²SCAN+rVV10's least direct gap, at Γ, is weak: its Kane energy 2|p|²/m is 0.44 eV, as a mean over polarisations. The first transition at that point whose mean Kane energy is 1 eV or more lies 2.88 eV higher.", "Some polarisation reaches 1 per μm at 5.28 eV, and at 5.52 eV all of them do, a spread of 0.24 eV. The first polarisation lies along b and the last at 57° from a, 90° apart.", "Up to 12 eV, the mean ε₂, smoothed by 0.1 eV, has peaks of 2.7 at 6.1 eV, 2.4 at 7.1 eV, 3.1 at 8.2 eV and 3.6 at 10.2 eV.", "The remaining notes are on the crystal's structure and ground state.", "The crystal lies 6 meV per atom above another structure of this formula, one from our own calculations in space group P2_12_12_1."]}, "run_times": {"this_property": ["HSE06 single point with band energies (8 atoms, 48 k-points, bands at 3 k-points): 15 s on 16 vCPUs (Intel Xeon).", "r²SCAN+rVV10 single point with independent-particle optics (8 atoms, 144 k-points, 72-point k-mesh for the optics, 53 bands, k·p interpolation between the k-points): 57 s on 4 vCPUs (Intel Xeon).", "r²SCAN+rVV10 single point with independent-particle optics (8 atoms, 144 k-points, 1 k-point for the optics, 16 empty bands): 38 s on 4 vCPUs (Intel Xeon).", "Together these used 10 vCPU-minutes."]}}